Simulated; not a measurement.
{"formula": "NbCo3", "space_group": "Pm-3m", "property": "Bader charges", "method": {"name": "r²SCAN, with Bader's analysis of the density", "program": "our DFT code", "known_error": "In our tests on over 100 crystals, our DFT code's and VASP's mean charges of an element differed by 0.01 e in the median, and by about 0.3 e at most, in perchlorates, where our DFT code's match a calculation with all the electrons."}, "notes": ["A Bader charge is not an oxidation state: in a salt it's usually smaller, and in an alloy it also counts how the atoms share the space.", "Our own script averages the atoms' charges, and gives any maximum of the density on a bond between two like atoms of a non-metal or metalloid to those atoms.", "Electrons between the atoms, as in an electride, count as an atom's unless the density has a maximum there.", "The remaining notes are on the crystal's structure and ground state.", "r²SCAN puts the magnetic metals Cr, Fe and Co too low in energy beside many of their compounds, so one that has been made can seem unstable, most of all where that element is among its competing phases.", "r²SCAN can give a metal moments that are too large, or that the real one lacks, and can choose the wrong order."], "structure": {"cell": {"a": 3.622}, "sites": [["Nb", "1a", 0, 0, 0], ["Co", "3c", 0, 0.5, 0.5]], "relaxed_in": "r²SCAN", "starting_structure": "a calculated one from the Materials Project"}, "values": {"mean_charges_e": {"Nb": 1.2, "Co": -0.4}, "mean_basin_volumes_Å3": {"Nb": 12.0, "Co": 11.8}}, "ground_state": {"method": "r²SCAN", "program": "our DFT code", "energy_above_hull_meV_per_atom": 61, "magnetic_order": "ferromagnetic"}, "notes_on_the_results": {"notes": ["The remaining notes are on the crystal's structure and ground state.", "Another structure of this formula, one from the Materials Project in space group P6_3mc, lies 32 meV per atom below the crystal."]}, "run_times": {"this_property": ["Our DFT code, r²SCAN single point with Bader charges (4 atoms, 5,488 k-points, spin-polarised): 57 s on 4 vCPUs (Intel Xeon)."]}}